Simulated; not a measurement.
{"formula": "Ti2Pd2GaAl", "space_group": "P-6m2", "property": "Bader charges", "method": {"name": "r²SCAN, with Bader's analysis of the density", "program": "our DFT code", "known_error": "In our tests on over 100 crystals, our DFT code's and VASP's mean charges of an element differed by 0.01 e in the median, and by about 0.3 e at most, in perchlorates, where our DFT code's match a calculation with all the electrons."}, "notes": ["Sites are numbered by element in the order of the structure's list, and are given only where an element's atoms differ by 0.05 e or more.", "A Bader charge is not an oxidation state: in a salt it's usually smaller, and in an alloy it also counts how the atoms share the space.", "Our own script averages the atoms' charges, and gives any maximum of the density on a bond between two like atoms of a non-metal or metalloid to those atoms.", "Electrons between the atoms, as in an electride, count as an atom's unless the density has a maximum there.", "The remaining notes are on the crystal's structure and ground state.", "r²SCAN can give a metal moments that are too large, or that the real one lacks, and can choose the wrong order."], "values": {"mean_charges_e": {"Ti": 1.25, "Pd": -1.81, "Ga": -0.08, "Al": 1.21}, "charges_of_unlike_sites_e": {"Pd1": -2.18, "Pd2": -1.44}, "mean_basin_volumes_Å3": {"Ti": 11.0, "Pd": 22.7, "Ga": 14.8, "Al": 9.6}}, "structure": {"cell": {"a": 4.399, "c": 5.472}, "sites": [["Ti", "2g", 0, 0, 0.2572], ["Pd", "1c", "1/3", "2/3", 0], ["Pd", "1f", "2/3", "1/3", 0.5], ["Ga", "1d", "1/3", "2/3", 0.5], ["Al", "1e", "2/3", "1/3", 0]], "relaxed_in": "r²SCAN", "starting_structure": "a calculated one from the Open Quantum Materials Database"}, "ground_state": {"method": "r²SCAN", "program": "our DFT code", "energy_above_hull_meV_per_atom": 20, "magnetic_order": "antiferromagnetic"}, "run_times": {"this_property": ["Our DFT code, r²SCAN single point with Bader charges (24 atoms, 360 k-points, spin-polarised): 2.5 min on 16 vCPUs (AMD EPYC)."]}}